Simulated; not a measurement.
{"formula": "CuScHfSe4", "space_group": "Imma", "property": "point defect", "of": {"defect": "Al on Hf's site"}, "method": {"name": "r²SCAN supercell at one k-point, searched from several starting structures in PBEsol, corrected for its size, and set against HSE06's band edges", "program": "VASP 6.6.1, with our DFT code for the band edges and the permittivity, and pydefect 0.10.1 for the correction", "known_error": "Twenty-four acceptors' levels were 0.26 eV from measured ones on average, and mostly too deep; formation energies were 0.5 eV off for Schottky and Frenkel pairs, nearly all in halides, and a like calculation of neutral oxygen vacancies was 0.8 eV off; those tests had no host whose gap r²SCAN closes."}, "notes": ["Charges from +1 to −1 were calculated, in a supercell of 56 atoms whose images lie 10.9 Å apart. There, at one mean-value k-point, away from Γ, VASP relaxed eight defect structures with PBEsol, and then, with r²SCAN, the best at each charge that the defect held. A relaxation stops, often at its first step in the second functional, once it is predicted to gain under 4 meV more in the first or 8 meV in the second, and that gain is counted. One that runs out of steps may have up to 50 meV left. The size correction (after Kumagai and Oba) uses a static permittivity of 19 to 32 by axis, from our DFT code's perturbation theory with r²SCAN. That functional gives this crystal next to no gap, so the permittivity is a rough one, from a coarse k-mesh that avoids the points of high symmetry.", "The values leave out spin–orbit coupling.", "The remaining notes are on the crystal's structure and ground state.", "r²SCAN puts Cu's and Ag's filled d levels too high, so such a compound's gap is typically 0.6 to 1.1 eV too narrow, and can close."], "caution": "Some of these results are doubtful; see the notes after them.", "structure": {"cell": {"a": 7.692, "b": 7.707, "c": 10.906}, "sites": [["Cu", "4e", 0, 0.25, 0.6198], ["Sc", "4a", 0, 0, 0], ["Hf", "4c", 0.25, 0.25, 0.25], ["Se", "8h", 0, 0.0066, 0.2494], ["Se", "8i", 0.2443, 0.25, 0.0062]], "relaxed_in": "r²SCAN", "starting_structure": "a calculated one from the Alexandria database"}, "values": {"host_band_gap_eV": 0.59, "stable_charges": [0, -1], "transition_levels": [{"charges": "0/-1", "above_valence_band_eV": 0.01, "below_conduction_band_eV": 0.58, "kind": "shallow acceptor"}], "formation_energy_with_fermi_level_at_valence_band_top_eV": {"0": 0.87, "-1": 0.88}, "formation_energy_with_fermi_level_in_mid_gap_eV": 0.58, "growth_for_these_energies": {"favours_the_defect": "most", "chemical_potentials_from_elements_at_0_K_eV": {"Al": -2.36, "Hf": -4.21}, "in_equilibrium_with": ["solid HfSe₂ from the Materials Project", "solid Sc₂Se₃ from the Materials Project", "solid Cu₂AlSe₃ from OQMD"]}}, "ground_state": {"method": "r²SCAN", "program": "our DFT code", "energy_above_hull_meV_per_atom": 0, "magnetic_order": "none"}, "notes_on_the_results": {"notes": ["Aligned by the mean electrostatic potential, HSE06's valence-band top lies 0.38 eV below r²SCAN's, and its conduction-band bottom 0.18 eV above r²SCAN's, whose gap is 0.02 eV with the supercell's settings. Since its bands meet or nearly do, r²SCAN's edges needn't be the same states as HSE06's, so whatever rests on them is rough. Unless it is said below, a deep level stays put while those edges move, so its depth changes by that edge's shift.", "The level (0/−1) is shallow: no deeper state of its hole was found by a search that began in PBEsol, and a hydrogen-like model with a calculated band mass of 0.36 free-electron masses binds it by under 0.01 eV.", "At a charge of −1, it has 6 Se at 2.56 to 2.63 Å, where Hf had 6 Se at 2.66 to 2.69 Å.", "With so narrow a gap in r²SCAN the bands are far from parabolic, so the band mass is rough, and so is a shallow level's depth. Only the nearest neighbours are listed, so longer bonds may be left out."]}, "run_times": {"this_property": ["Our DFT code, r²SCAN single point (14 atoms, 3×3×3 k-mesh): 18 s on 4 vCPUs (Intel Xeon).", "Our DFT code, HSE06 single point, 2 runs (14 atoms, 48 k-points): 1.9 to 3.6 min each on 16 vCPUs (Intel Xeon).", "Our DFT code, HSE06 single point with band energies (14 atoms, 48 k-points, bands at 4 k-points): 4.6 min on 16 vCPUs (Intel Xeon).", "Our DFT code, r²SCAN single point with band energies (14 atoms, 4×4×4 k-mesh, bands at 4 k-points): 27 s on 4 vCPUs (Intel Xeon).", "Our DFT code, r²SCAN DFPT permittivity and Born charges with their ground state (14 atoms, 3×3×3 k-mesh): 7.3 min on 16 vCPUs (Intel Xeon).", "Our DFT code, r²SCAN DFPT Γ-point phonons with their ground state (14 atoms, 3×3×3 k-mesh): 34 min on 16 vCPUs (Intel Xeon).", "pydefect, finite-size charge corrections, 7 runs: 2 to 3 s each on 4 vCPUs (AMD EPYC), summing to 18 s.", "Its runs, timed or not, include those on the perfect crystal, and any on an element, but not those behind its hull of competing phases."]}}